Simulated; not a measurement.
{"formula": "Li2SrUF8", "space_group": "I-4", "property": "relaxed structure and formation energy", "method": {"name": "r²SCAN+U (U = 1 eV on uranium)", "program": "dft", "known_error": "On oxides and halides of Ce and uranium in our tests, it missed measured formation enthalpies by 0.04 eV per atom on average."}, "notes": ["A learned potential took the relaxation's first steps, and DFT finished it. No distortion of lower symmetry was looked for, except any that an order of spins or orbitals brings, so the crystal may be unstable against one.", "The values with spin–orbit coupling rest on a further run, with no atom moved and the spins started along c. All the others leave it out.", "The hull is built from a list of measured and predicted phases of these elements, in the same method. Most of those were relaxed by a learned potential and then loosely by DFT, which in a few left the potential's cell as it was.", "The energies of the metals with a U, and of O₂, F₂ and Cl₂, each have a shift that is fitted to measured formation enthalpies.", "In our tests on fluorides of Cr and Co, the method favoured the metal's higher valence by about 0.2 eV per metal atom, which bears on the energy above the hull.", "A label such as Li1 counts that element's sites, in the structure's order.", "The formation energy is relative to bcc Li, fcc Sr (ferromagnetic in r²SCAN, unlike the real metal; the moments lower that metal by about 8 meV per Sr atom), uranium's fitted energy and F₂'s fitted energy.", "Our list of phases has no other structure of this formula, so none was compared.", "The moments on uranium are the spins alone, without the orbital moment, which opposes the spin and is usually as large or larger. The real moments on uranium, and their order, may be quite different, or they may vanish.", "Uranium has no stable isotope, so this crystal is radioactive.", "The formation energy isn't corrected for spin–orbit coupling.", "In our tests on UO₂, CeO₂ and CeF₃, the gap in r²SCAN+U was about 1 to 3 eV too narrow (against the measured gaps in Chen and Kaltsoyannis, J. Phys. Chem. C 126, 11426, 2022; Lukens et al., Chemical Science, 2023; and Itoh et al., Journal of Luminescence, 2009).", "With spin–orbit coupling a gap in r²SCAN+U is usually too narrow, so it needn't be nearer the real one than the gap without.", "r²SCAN+U can choose the wrong magnetic order, or give one to a crystal that really has none."], "caution": "Some of these results are doubtful; see the notes after them.", "structure": {"cell": {"a": 5.276, "c": 11.419}, "sites": [["Li", "2a", 0, 0, 0], ["Li", "2c", 0, 0.5, 0.25], ["Sr", "2b", 0, 0, 0.5], ["U", "2d", 0, 0.5, 0.75], ["F", "8g", 0.1416, 0.2716, 0.9123], ["F", "8g", 0.1658, 0.7788, 0.3205]], "relaxed_in": "r²SCAN+U (U = 1 eV on uranium)", "before_relaxation": {"source": "a calculated one from the Alexandria database", "space_group": "I-4", "cell": {"a": 5.366, "c": 11.482}, "sites": [["Li", "2a", 0, 0, 0], ["Li", "2c", 0, 0.5, 0.25], ["Sr", "2b", 0, 0, 0.5], ["U", "2d", 0, 0.5, 0.75], ["F", "8g", 0.1429, 0.2756, 0.9119], ["F", "8g", 0.1717, 0.7793, 0.3207]]}}, "values": {"formation_energy_eV_per_atom": -3.813, "energy_above_hull_meV_per_atom": 5, "band_gap_eV": 1.85, "gap_is_direct": true, "least_direct_gap_eV": 1.85, "density_g_per_cm3": 5.13, "volume_Å3_per_atom": 13.25, "magnetic_order": "ferromagnetic", "kind_of_order_is_decided_in_this_method": false, "net_moment_μB_per_formula_unit": 2.0, "band_gap_with_spin_orbit_eV": 1.68, "dimensions_of_bonding": 3, "is_polar": false, "nearest_neighbours_Å": {"Li–F": 1.89, "U–F": 2.26, "Sr–F": 2.46}, "neighbours": {"Li1": "4 F at 1.90 Å [LiF₄ tetrahedron, angles 106 to 116°]", "Li2": "4 F at 1.89 Å [LiF₄, with angles of 100 and 130°]", "Sr": "8 F (4 at 2.46 and 4 at 2.52 Å) [SrF₈ triangular dodecahedron]", "U": "8 F (4 at 2.26 and 4 at 2.33 Å) [UF₈ triangular dodecahedron]", "F1": "1 Li at 1.90 Å, 1 U at 2.33 Å and 1 Sr at 2.46 Å", "F2": "1 Li at 1.89 Å, 1 U at 2.26 Å and 1 Sr at 2.52 Å"}, "shortest_distances_of_other_pairs_Å": {"Li–Sr": 3.73, "Li–U": 3.73, "Li–Li": 3.89, "Sr–U": 3.89}, "lowest_mixture_of_other_formulas": [{"formula": "Sr5U3F22", "space_group": "P2_12_12", "share_of_atoms": 0.5, "formation_energy_eV_per_atom": -4.166, "structure_is_by_analogy": true}, {"formula": "LiF", "space_group": "Fm-3m", "share_of_atoms": 0.267, "formation_energy_eV_per_atom": -3.182, "structure_is_from": "the Materials Project"}, {"formula": "LiUF5", "space_group": "I4_1/a", "share_of_atoms": 0.233, "formation_energy_eV_per_atom": -3.801, "structure_is_from": "the Materials Project"}], "energy_above_that_mixture_meV_per_atom": 5}, "notes_on_the_results": {"notes": ["The lowest orders that were compared lie within 1 meV per magnetic atom of each other, so in this method the crystal would order only below about 10 K, if at all, unless other pairs of spins couple more strongly.", "Through its 4 F, each Li shares corners with 4 Sr and 4 U. Through its 8 F, Sr shares edges with 4 U, and corners with 8 Li. Through its 8 F, U shares edges with 4 Sr, and corners with 8 Li.", "The relaxed crystal is itself among the listed phases, one from Alexandria.", "The magnetic order is undecided, since the lowest states are too close to rank with confidence.", "An order of the f orbitals strains the crystal by up to 0.4% and shifts atoms by up to 0.03 Å, which is averaged out in the structure that is given. Before that averaging, U has 8 F at 2.25 to 2.35 Å.", "Occupations of the f shells' natural orbitals, out of 1 for each spin, with U = 1 eV on uranium: U, majority 0.99 × 2, 0.08, 0.06 × 2, 0.05, 0.04 and minority 0.07, 0.05 × 2, 0.04 × 2, 0.03 × 2. These 5f orbitals are found without spin–orbit coupling, which would mix them, so the real states are combinations of them.", "The electrons with a U may settle in several states, and this is the lowest that a search found in this cell. The orbitals with a U have less symmetry than the starting structure, and the atoms were free to follow.", "The band gap is direct, at the zone-boundary point k = (0, 0, 1). Both edges of the gap belong to the majority spin. The conduction bands are as low at the zone-boundary point k = (0.5, 0, 0.5), to within 0.01 eV. Here k is in the reciprocal axes of the conventional cell."]}, "run_times": {"relaxation_and_ground_state": ["The learned potential PET-OMat, first guess at the structure, which DFT may not use (12 atoms): 13 s on 4 vCPUs (AMD EPYC).", "r²SCAN+U single point, 12 runs (12 atoms): from 22 s (72 k-points, light settings) to 2.2 min (72 k-points, spin-polarised) on 4 vCPUs (Intel Xeon), summing to 13 min.", "r²SCAN+U single point, 9 runs (spin-polarised, light settings): from 9 s (24 atoms, 48 k-points) to 22 s (24 atoms, 40 k-points) on 16 vCPUs, summing to 2.6 min.", "r²SCAN+U search for the lowest filling of the orbitals, 3 runs (12 atoms, spin-polarised, light settings): from 42 s (3×3×3 k-mesh) to 2.4 min (16 k-points) on 4 vCPUs (Intel Xeon), summing to 5.0 min.", "r²SCAN+U relaxation, 6 runs (spin-polarised): from 2.3 min (24 atoms, 150 k-points, 2 steps) to 6.7 min (12 atoms, 300 k-points, 2 steps) on 16 vCPUs, summing to 29 min.", "r²SCAN+U single point with band energies, 2 runs (12 atoms, 300 k-points, spin-polarised): 47 s (bands at 205 k-points) and 96 s (bands at 53 k-points) on 16 vCPUs.", "r²SCAN+U single point with band energies (12 atoms, 36 k-points, bands at 18 k-points, spin-polarised): 49 s on 4 vCPUs (Intel Xeon).", "r²SCAN+U+SOC single point with band energies, 2 runs (12 atoms, 36 k-points): 46 s (bands at 18 k-points) and 12 min (with a search for the band edges over many further k-points) on 16 vCPUs.", "Together these used 14 vCPU-hours."]}}